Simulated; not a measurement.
{"formula": "AgCrTe2", "space_group": "R3m", "property": "orbital make-up of the electronic states", "method": {"name": "r²SCAN+rVV10, with Löwdin's projections of the states", "program": "our DFT code", "known_error": "In our tests on 61 crystals, our DFT code and VASP agreed within 0.05 eV on a centre and 1 point on a share nine times in ten, but another choice of orbitals often changes a share by 10 to 60% of itself, and typically moves a centre by 0.1 eV, or by 0.3 for an early metal's d and 0.7 for a metal's p."}, "notes": ["Our DFT code projects the states on free atoms' orbitals, made orthogonal by Löwdin's method, and our own script averages over energy, so counts and shares are approximate.", "A shell's centre is the mean energy of the middle 80% of its filled states, over all its element's atoms, and its marks are the means around their 10% and 90% points. Its count includes its share of the bonds, so a formally empty shell has one too.", "Energies are from the valence-band top, and states are counted down to −12 eV, or −17 for Cr 3d, Te 5s and Te 5p. A shell may have gaps between its marks, so its centre is a mean and needn't be a level. Weight in a distant band can pull a mark far out, and the centre too.", "The shares of the highest filled and the lowest empty state are means over any states that are degenerate with them. Those within 0.3 eV can differ, since a flatter band nearby can outweigh that state.", "The rest of the states lies in shells that aren't named, such as most elements' outer s, or in no orbital, as between the atoms. Most metals' empty p shells aren't projected on, so their neighbours' counts and shares take in part of that weight.", "These states are calculated without spin–orbit coupling, which would split Te 5p, and could mix or swap the make-up of the band edges.", "The remaining notes are on the crystal's structure and ground state.", "r²SCAN+rVV10 can choose the wrong magnetic order, or give one to a crystal that really has none."], "caution": "The crystal's structure or ground state is in some doubt; see the notes after the results.", "values": {"filled_shells": {"Ag 4d": {"electrons_per_atom": 9.9, "centre_eV": -4.6, "lower_mark_eV": -5.4, "upper_mark_eV": -3.1}, "Cr 3d": {"electrons_per_atom": 4.8, "centre_eV": -2.57, "lower_mark_eV": -4.6, "upper_mark_eV": -1.6}, "Te 5s": {"electrons_per_atom": 1.8, "centre_eV": -11.71, "lower_mark_eV": -12.5, "upper_mark_eV": -9.0}, "Te 5p": {"electrons_per_atom": 4.6, "centre_eV": -3.27, "lower_mark_eV": -5.6, "upper_mark_eV": -1.2}}, "shares_within_0.3_eV_of_the_valence_band_top_percent": {"Te 5p": 85, "Ag 4d": 7, "Cr 3d": 4, "the rest": 4}, "shares_within_0.3_eV_of_the_conduction_band_bottom_percent": {"Cr 3d": 47, "Te 5p": 34, "Te 5s": 6, "Ag 4d": 2, "the rest": 12}, "shares_of_the_highest_filled_state_percent": {"Te 5p": 90, "Ag 4d": 7, "the rest": 3}, "shares_of_the_lowest_empty_state_percent": {"Cr 3d": 48, "Te 5p": 34, "Te 5s": 4, "Ag 4d": 2, "the rest": 13}}, "structure": {"cell": {"a": 4.055, "c": 21.771}, "sites": [["Ag", "3a", 0, 0, 0], ["Cr", "3a", 0, 0, 0.1455], ["Te", "3a", 0, 0, 0.4091], ["Te", "3a", 0, 0, 0.877]], "relaxed_in": "r²SCAN+rVV10", "starting_structure": "a calculated one from the Materials Project"}, "ground_state": {"method": "r²SCAN+rVV10", "program": "our DFT code", "energy_above_hull_meV_per_atom": 39, "magnetic_order": "antiferromagnetic"}, "notes_on_the_results": {"notes": ["The remaining notes are on the crystal's structure and ground state.", "Calculated moments can open a gap as narrow as this crystal's in one that is really a metal, as r²SCAN's do in TaSe₂, though a real gap may also be wider."]}, "run_times": {"this_property": ["Our DFT code, r²SCAN+rVV10 single point with density of states (8 atoms, 8×8×8 k-mesh, 16×16×16 k-mesh for the density of states, spin-polarised): 74 s on 16 vCPUs (AMD EPYC)."]}}